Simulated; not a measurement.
{"formula": "Zr4Ag3Au", "space_group": "P4mm", "property": "electric field gradients and quadrupole couplings", "method": {"name": "r²SCAN", "program": "dft", "known_error": "These runs use's own PAW data, which differ from the ground state's."}, "notes": ["The gradients are for atoms at rest. Vzz is the tensor's principal value of largest size. A coupling is the size of eQVzz/h, for the isotope's tabulated quadrupole moment Q (Stone, IAEA, INDC(NDS)-0833, 2021). A site's number counts its element's sites in the structure's order.", "Spin–orbit coupling is left out, which can move the gradients at and beside Au. In our tests it moved some heavy elements' by next to nothing, and Bi's in Bi₂Se₃ by over half."], "structure": {"cell": {"a": 4.938, "c": 6.548}, "sites": [["Zr", "1a", 0, 0, 0], ["Zr", "1b", 0.5, 0.5, 0.0078], ["Zr", "2c", 0.5, 0, 0.7118], ["Ag", "1a", 0, 0, 0.4701], ["Ag", "2c", 0.5, 0, 0.2447], ["Au", "1b", 0.5, 0.5, 0.4825]], "relaxed_in": "r²SCAN", "starting_structure": "a calculated one from the Open Quantum Materials Database"}, "values": {"sites": {"Zr1": {"Vzz_1e21_V_per_m2": 5.33, "asymmetry": 0.0, "isotope": "91Zr", "quadrupole_coupling_size_MHz": 22.7, "highest_NQR_line_MHz": 6.8}, "Zr2": {"Vzz_1e21_V_per_m2": 4.4, "asymmetry": 0.0, "isotope": "91Zr", "quadrupole_coupling_size_MHz": 18.7, "highest_NQR_line_MHz": 5.62}, "Zr3": {"Vzz_1e21_V_per_m2": 5.01, "asymmetry": 0.65, "isotope": "91Zr", "quadrupole_coupling_size_MHz": 21.3, "highest_NQR_line_MHz": 5.98}, "Ag1": {"Vzz_1e21_V_per_m2": -5.14, "asymmetry": 0.0}, "Ag2": {"Vzz_1e21_V_per_m2": -4.34, "asymmetry": 0.51}, "Au": {"Vzz_1e21_V_per_m2": -15.0, "asymmetry": 0.0, "Vzz_axis": "along c (towards a neighbouring Zr)", "isotope": "197Au", "quadrupole_coupling_size_MHz": 199, "highest_NQR_line_MHz": 99.4}}}, "ground_state": {"method": "r²SCAN", "program": "dft", "energy_above_hull_meV_per_atom": 0, "magnetic_order": "none"}, "notes_on_the_results": {"notes": ["By Löwdin's projections in the DFT code, Au's d orbitals hold 9.58 electrons, and dxy + dx²−y² − (dxz + dyz)/2 − dz² is +0.02, with z along the axis of Vzz. These counts move charge from anions to cations, so they compare only between sites with like neighbours, and to about 0.03 electron. A positive imbalance makes Vzz more positive, but uneven p orbitals, which aren't counted, often outweigh it.", "The gradient at Au is less sure than the known error says. Those of linear gold(I) were 11 to 38% too small, and those of square-planar gold(III) up to 1.9 mm/s off, most of all where the measured one is near zero.", "At Zr1, Zr2, Zr3, Ag1 and Ag2, a coarser mesh of k-points may change the gradient by up to a quarter, or by 0.04 × 10²¹ V/m² where it is small."]}, "run_times": {"this_property": ["r²SCAN single point with electric field gradients (8 atoms, 2,592 k-points): 2.5 min on 4 vCPUs (Intel Xeon).", "r²SCAN single point with electric field gradients on a coarser k-mesh as a check (8 atoms, 1,134 k-points): 58 s on 4 vCPUs (Intel Xeon).", "r²SCAN single point (8 atoms, 588 k-points): 34 s on 4 vCPUs (AMD EPYC).", "Together these used 16 vCPU-minutes."]}}